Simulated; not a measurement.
{"formula": "Sr2PtTeO6", "space_group": "C2/m", "property": "relaxed structure and formation energy", "method": {"name": "r²SCAN", "program": "dft", "known_error": "On oxides and halides in our tests, it missed measured formation enthalpies by 0.07 eV per atom and volumes by 1% on average. Its competing phases and elements may have used any of our builds. Put on one zero, their energies agreed within 0.13 meV per atom in nine of ten, but about one magnetic run in fifty ended in another state."}, "notes": ["A learned potential took the relaxation's first steps, and DFT finished it. No distortion of lower symmetry was looked for, except any that an order of spins or orbitals brings, so the crystal may be unstable against one.", "The values with spin–orbit coupling rest on a further run, with no atom moved. All the others leave it out.", "The hull is built from a list of measured and predicted phases of these elements, in the same method. Most of those were relaxed by a learned potential and then loosely by DFT, which in a few left the potential's cell as it was.", "In our tests the cohesive energies of 22 transition metals missed by 0.4 eV per atom on average, and a compound carries its elements' errors in proportion.", "A label such as O1 counts that element's sites, in the structure's order.", "The formation energy is relative to fcc Sr (ferromagnetic in r²SCAN, unlike the real metal; the moments lower that metal by about 8 meV per Sr atom), fcc Pt, trigonal Te and O₂ molecules.", "Our list of phases has no other structure of this formula, so none was compared.", "In our tests on compounds of Rh, Ir, Pd, Pt or Au with oxygen or a halogen, the gap in r²SCAN was typically 30 to 50% narrower than HSE06's, which may itself be too wide."], "values": {"formation_energy_eV_per_atom": -1.965, "energy_above_hull_meV_per_atom": 21, "cohesive_energy_eV_per_atom": 4.82, "band_gap_eV": 2.01, "gap_is_direct": true, "least_direct_gap_eV": 2.01, "density_g_per_cm3": 7.1, "volume_Å3_per_atom": 13.89, "magnetic_order": "none", "formation_energy_with_spin_orbit_eV_per_atom": -1.957, "band_gap_with_spin_orbit_eV": 2.0, "least_direct_gap_with_spin_orbit_eV": 2.0, "dimensions_of_bonding": 3, "is_polar": false, "nearest_neighbours_Å": {"Te–O": 1.9, "Pt–O": 2.02, "Sr–O": 2.46}, "neighbours": {"Sr": "8 O at 2.46 to 2.96 Å [2 more O at 3.52 Å]", "Pt": "4 O at 2.02 Å [PtO₄ square, angles 83 to 97°]", "Te": "6 O (2 at 1.90 and 4 at 1.97 Å) [TeO₆ octahedron, angles 83 to 97°]", "O1": "1 Te at 1.90 Å and 4 Sr (1 at 2.46, 2 at 2.80 and 1 at 2.96 Å)", "O2": "1 Te at 1.97 Å, 1 Pt at 2.02 Å (Te–O–Pt 135°) and 2 Sr at 2.57 and 2.58 Å"}, "shortest_distances_of_other_pairs_Å": {"Sr–Pt": 3.23, "Sr–Sr": 3.59}, "lowest_mixture_of_other_formulas": [{"formula": "Sr3TeO6", "space_group": "P-1", "share_of_atoms": 0.5, "formation_energy_eV_per_atom": -2.558, "structure_is_from": "the Materials Project"}, {"formula": "SrPtTeO6", "space_group": "P312", "share_of_atoms": 0.45, "formation_energy_eV_per_atom": -1.572, "structure_is_from": "Alexandria"}, {"formula": "Pt", "share_of_atoms": 0.05}], "energy_above_that_mixture_meV_per_atom": 21}, "structure": {"cell": {"a": 10.858, "b": 5.39, "c": 5.002, "beta": 108.31}, "sites": [["Sr", "4i", 0.2299, 0, 0.7189], ["Pt", "2a", 0, 0, 0], ["Te", "2d", 0, 0.5, 0.5], ["O", "4i", 0.3308, 0, 0.2327], ["O", "8j", 0.0743, 0.2481, 0.3112]], "relaxed_in": "r²SCAN", "before_relaxation": {"source": "a calculated one from the Alexandria database", "space_group": "C2/m", "cell": {"a": 11.026, "b": 5.454, "c": 5.064, "beta": 108.77}, "sites": [["Sr", "4i", 0.2311, 0, 0.7193], ["Pt", "2a", 0, 0, 0], ["Te", "2d", 0, 0.5, 0.5], ["O", "4i", 0.3297, 0, 0.2323], ["O", "8j", 0.0754, 0.2472, 0.3115]]}}, "notes_on_the_results": {"notes": ["Through its 8 O, Sr shares faces with 2 Sr and 1 Te, edges with 2 Sr, 1 Pt and 2 Te, and corners with 4 Sr, 2 Pt and 1 Te. Through its 4 O, Pt shares edges with 2 Sr, and corners with 4 Sr and 4 Te. Through its 6 O, Te shares faces with 2 Sr, edges with 4 Sr, and corners with 2 Sr and 4 Pt.", "No moments survive from a start with parallel spins.", "The band gap is direct, at a point near k = (0, 0.5, 0.5). The valence bands are as high at the zone-boundary point k = (0.5, 0.5, −0.5), to within 0.01 eV. Here k is in the reciprocal axes of the conventional cell."]}, "run_times": {"relaxation_and_ground_state": ["The learned potential PET-MAD, first guess at the structure, which DFT may not use (10 atoms): 24 s on 4 vCPUs (AMD EPYC).", "r²SCAN single point, 3 runs (10 atoms): from 10 s (48 k-points) to 20 s (270 k-points) on 4 vCPUs (AMD EPYC), summing to 44 s.", "r²SCAN relaxation (10 atoms, 72 k-points, 6 steps): 16 s on 4 vCPUs (AMD EPYC).", "r²SCAN single point with band energies, 2 runs (10 atoms, 72 k-points): 14 s (bands at 21 k-points) and 17 s (bands at 114 k-points) on 4 vCPUs (AMD EPYC).", "r²SCAN+SOC single point with band energies (10 atoms, 48 k-points, bands at 13 k-points): 6 s on 16 vCPUs (AMD EPYC).", "Together these used 9.3 vCPU-minutes."]}}